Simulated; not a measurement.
{"formula": "Ca2In3", "space_group": "Fdd2", "property": "relaxed structure and formation energy", "method": {"name": "r²SCAN", "program": "dft", "known_error": "On alloys and other crystals with few anions or none in our tests, it missed measured formation enthalpies by 0.05 eV per atom and volumes by 1.5% on average. Its competing phases and elements may have used any of our builds. Put on one zero, their energies agreed within 0.13 meV per atom in nine of ten, but about one magnetic run in fifty ended in another state."}, "notes": ["A learned potential took the relaxation's first steps, and DFT finished it. No distortion of lower symmetry was looked for, except any that an order of spins or orbitals brings, so the crystal may be unstable against one.", "The hull is built from a list of measured and predicted phases of these elements, in the same method. Most of those were relaxed by a learned potential and then loosely by DFT, which in a few left the potential's cell as it was.", "The states at the Fermi level are averaged over about 0.1 eV.", "A label such as In1 counts that element's sites, in the structure's order.", "The formation energy is relative to fcc Ca and tetragonal In.", "Our list of phases has no other structure of this formula, so none was compared."], "values": {"formation_energy_eV_per_atom": -0.531, "energy_above_hull_meV_per_atom": 60, "cohesive_energy_eV_per_atom": 2.8, "band_gap_eV": 0.0, "states_at_fermi_level_per_eV_per_atom": 0.39, "unenhanced_sommerfeld_coefficient_mJ_per_K2_per_mol_of_atoms": 0.92, "density_g_per_cm3": 4.98, "volume_Å3_per_atom": 28.33, "magnetic_order": "none", "dimensions_of_bonding": 3, "is_polar": true, "nearest_neighbours_Å": {"In–In": 2.96, "Ca–In": 3.24}, "neighbours": {"Ca": "9 In at 3.24 to 3.71 Å and 4 Ca (2 at 3.92 and 2 at 4.00 Å)", "In1": "4 In (2 at 2.96 and 2 at 3.04 Å) and 6 Ca (2 at 3.41, 2 at 3.43 and 2 at 3.71 Å)", "In2": "4 In (1 at 2.96, 1 at 3.04 and 2 at 3.19 Å) and 6 Ca at 3.24 to 3.54 Å"}, "lowest_mixture_of_other_formulas": [{"formula": "CaIn2", "space_group": "P6_3/mmc", "share_of_atoms": 0.6, "formation_energy_eV_per_atom": -0.594, "structure_is_from": "the Materials Project"}, {"formula": "CaIn", "space_group": "I4/mmm", "share_of_atoms": 0.4, "formation_energy_eV_per_atom": -0.586, "structure_is_from": "the Materials Project"}], "energy_above_that_mixture_meV_per_atom": 60}, "structure": {"cell": {"a": 10.978, "b": 16.061, "c": 6.427}, "sites": [["Ca", "16b", 0.075, 0.1964, 0], ["In", "8a", 0, 0, 0.1678], ["In", "16b", 0.0684, 0.1195, 0.5161]], "relaxed_in": "r²SCAN", "before_relaxation": {"source": "a guess, made by putting other elements into a known structure and scaling its cell", "space_group": "Fdd2", "cell": {"a": 10.821, "b": 16.37, "c": 6.443}, "sites": [["Ca", "16b", 0.0751, 0.1975, 0], ["In", "8a", 0, 0, 0.183], ["In", "16b", 0.07, 0.1204, 0.5128]]}}, "notes_on_the_results": {"notes": ["No moments survive from a start with parallel spins."]}, "run_times": {"relaxation_and_ground_state": ["The learned potential PET-MAD, first guess at the structure, which DFT may not use (10 atoms): 14 s on 4 vCPUs (AMD EPYC).", "r²SCAN single point, 4 runs (10 atoms): from 15 s (135 k-points, light settings) to 33 s (300 k-points) on 4 vCPUs (AMD EPYC), summing to 1.7 min.", "r²SCAN relaxation (10 atoms, 135 k-points, 4 steps): 12 s on 16 vCPUs (AMD EPYC).", "r²SCAN single point with band energies (10 atoms, 192 k-points, bands at 132 k-points): 22 s on 16 vCPUs (AMD EPYC).", "Together these used 17 vCPU-minutes."]}}